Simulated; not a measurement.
{"formula": "BiNbO4", "space_group": "C2/c", "property": "spin–orbit splittings at the band edges", "method": {"name": "r²SCAN with spin–orbit coupling", "program": "dft", "known_error": "In our tests on 11 semiconductors with no atom heavier than tellurium, r²SCAN's split-off energies were typically 5% under the measured ones (in Carrier and Wei, arXiv:cond-mat/0403409), while its gaps are usually too narrow, and its spin splittings have had only one test against measurement (Sakano et al., arXiv:1205.3005)."}, "notes": ["The bands, and so the gap, were made self-consistent with spin–orbit coupling, with no atom moved.", "The crystal has an inversion, which with time reversal keeps every level twofold, so no band's spins are split.", "Coordinates of k are in the reciprocal axes of the conventional cell.", "The remaining notes are on the crystal's structure and ground state.", "With spin–orbit coupling a gap in r²SCAN is usually too narrow, so it needn't be nearer the real one than the gap without."], "caution": "The crystal's structure or ground state is in some doubt; see the notes after the results.", "structure": {"cell": {"a": 5.886, "b": 12.824, "c": 5.3, "beta": 111.46}, "sites": [["Bi", "4e", 0, 0.1684, 0.25], ["Nb", "4e", 0, 0.4293, 0.25], ["O", "8f", 0.1922, 0.4546, 0.6443], ["O", "8f", 0.2369, 0.3234, 0.2764]], "relaxed_in": "r²SCAN", "starting_structure": "a calculated one from the Alexandria database"}, "values": {"r²SCAN_gap_without_the_coupling_eV": 2.77, "r²SCAN_gap_with_the_coupling_eV": 2.37, "valence_top_at": "near k = (0.47, 0, 0.18)", "conduction_bottom_at": "near k = (0.36, 1, −0.39)", "valence_spin_splitting_meV": 0, "valence_spin_splitting_coefficient_α_eV_Å": 0, "conduction_spin_splitting_meV": 0, "conduction_spin_splitting_coefficient_α_eV_Å": 0}, "measured": ["Measured on BiNbO4 (phase not stated): band gap 2.6 eV.", "Measured on BiNbO4 (phase not stated): band gap 3.5 eV."], "ground_state": {"method": "r²SCAN", "program": "dft", "energy_above_hull_meV_per_atom": 138, "magnetic_order": "none"}, "notes_on_the_results": {"notes": ["Without the coupling, neither edge is a threefold level that lies clear of the other bands, so no split-off energy is given.", "The remaining notes are on the crystal's structure and ground state.", "The crystal lies 138 meV per atom above another structure of this formula, a measured one (COD 1532718) in space group Pnna.", "Without spin–orbit coupling, a wide gap in r²SCAN of an oxide of Bi is typically within about 10% of the measured edge of absorption."]}, "run_times": {"this_property": ["r²SCAN+SOC single point with band energies (12 atoms, 48 k-points, with a search for the band edges over many further k-points): 15 s on 16 vCPUs (AMD EPYC)."]}}